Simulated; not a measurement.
{"formula": "Sc2Rh3Pd3", "space_group": "Pmmm", "property": "Bader charges", "method": {"name": "r²SCAN, with Bader's analysis of the density", "program": "our DFT code", "known_error": "In our tests on over 100 crystals, our DFT code's and VASP's mean charges of an element differed by 0.01 e in the median, and by about 0.3 e at most, in perchlorates, where our DFT code's match a calculation with all the electrons."}, "notes": ["A Bader charge is not an oxidation state: in a salt it's usually smaller, and in an alloy it also counts how the atoms share the space.", "Our own script averages the atoms' charges, and gives any maximum of the density on a bond between two like atoms of a non-metal or metalloid to those atoms.", "Electrons between the atoms, as in an electride, count as an atom's unless the density has a maximum there."], "caution": "The crystal's structure or ground state is in some doubt; see the notes after the results.", "values": {"mean_charges_e": {"Sc": 1.63, "Rh": -0.54, "Pd": -0.54}, "mean_basin_volumes_Å3": {"Sc": 9.5, "Rh": 17.3, "Pd": 17.0}}, "structure": {"cell": {"a": 3.929, "b": 3.971, "c": 7.811}, "sites": [["Sc", "2q", 0, 0, 0.247], ["Rh", "1b", 0.5, 0, 0], ["Rh", "1d", 0.5, 0, 0.5], ["Rh", "1e", 0, 0.5, 0], ["Pd", "1g", 0, 0.5, 0.5], ["Pd", "2t", 0.5, 0.5, 0.2488]], "relaxed_in": "r²SCAN", "starting_structure": "a calculated one from the Alexandria database"}, "ground_state": {"method": "r²SCAN", "program": "our DFT code", "energy_above_hull_meV_per_atom": 66, "magnetic_order": "antiferromagnetic"}, "notes_on_the_results": {"notes": ["The remaining notes are on the crystal's structure and ground state.", "DFT often gives a metal weak moments that the real one lacks, so this one's may not be real.", "The ground state leaves out spin–orbit coupling, which is strong on Rh, and can change or remove the moments, and with them the order and any gap."]}, "run_times": {"this_property": ["Our DFT code, r²SCAN single point with Bader charges (16 atoms, 420 k-points, spin-polarised): 50 s on 16 vCPUs (AMD EPYC)."]}}